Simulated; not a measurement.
{"formula": "CaGe", "space_group": "Cmcm", "property": "vacancy", "of": {"defect": "Ca vacancy", "charge": 0}, "method": {"name": "r²SCAN supercell, relaxed in a fixed cell", "program": "dft", "known_error": "In 25 pure metals the vacancy's energy was 0.3 eV from the measured one on average and up to 1.1 eV off; no alloy or metallic compound was checked, and of magnetic compounds only two oxides, whose O vacancies were 0.3 and 0.9 eV too high."}, "notes": ["It is in a supercell of 48 atoms that repeats every 10.8 Å.", "Its cell was run without spin, so no moment was looked for.", "In the compound the chemical potential of Ca is at most its element's, and wherever it is lower, the vacancy costs less by as much."], "values": {"formation_energy_with_its_atom_put_in_its_element_eV": 2.04, "the_same_with_no_atom_moved_eV": 2.22, "element_as": "fcc Ca (space group Fm-3m)", "change_of_net_moment_muB": null}, "structure": {"cell": {"a": 4.559, "b": 10.782, "c": 4.006}, "sites": [["Ca", "4c", 0, 0.1362, 0.25], ["Ge", "4c", 0, 0.4243, 0.25]], "relaxed_in": "r²SCAN", "starting_structure": "a calculated one from the Materials Project"}, "ground_state": {"method": "r²SCAN", "program": "dft", "energy_above_hull_meV_per_atom": 0, "magnetic_order": "none"}, "notes_on_the_results": {"notes": ["Relaxing moves the nearest atoms: 7 Ge by 0.02 to 0.13 Å outwards; 2 Ca by 0.16 Å inwards.", "A learned potential (PET-OMat) gave DFT its first guess, and found no other low minimum by pushing the atoms around this vacancy."]}, "run_times": {"this_property": ["The learned potential PET-OMat, relaxations of a supercell with a vacancy (47 atoms, 1 defect position): 24 s on 16 vCPUs (AMD EPYC).", "r²SCAN relaxation in a fixed cell, 2 runs (16 k-points): 27 s (47 atoms, 5 steps) and 42 s (48 atoms, 4 steps) on 16 vCPUs (AMD EPYC).", "r²SCAN single point, 2 runs (4 atoms): 6 s (192 k-points) and 14 s (1,728 k-points) on 4 vCPUs (AMD EPYC).", "r²SCAN single point, 2 runs (47 atoms): 23 s (16 k-points) and 1.9 min (144 k-points) on 16 vCPUs (AMD EPYC).", "Together these used 63 vCPU-minutes.", "Its runs, timed or not, include those on the perfect crystal, but not any shared ones behind its element's energy."]}}